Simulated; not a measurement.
{"formula": "Mo2OF8", "space_group": "C2/m", "property": "orbital make-up of the electronic states", "method": {"name": "r²SCAN+U+rVV10 (U = 2.7 eV on Mo), with Löwdin's projections of the states", "program": "our DFT code", "known_error": "In our tests on eleven compounds of Cr to Ni, VASP's U, which acts on other orbitals than our DFT code's, gave the d states 1 to 9 points more of the valence edge, in one made the lowest empty state another band's, and moved the d states' centre up by up to 0.4 eV and the anion's p down by up to 0.6 in the five where those were compared, while another choice of orbitals often changes a share by 10 to 60% of itself."}, "notes": ["Our DFT code projects the states on free atoms' orbitals, made orthogonal by Löwdin's method, and our own script averages over energy, so counts and shares are approximate.", "A shell's centre is the mean energy of the middle 80% of its filled states, over all its element's atoms, and its marks are the means around their 10% and 90% points. Its count includes its share of the bonds, so a formally empty shell has one too.", "What a shell has below the lowest energy that is counted, as in the 2s bands of N, O and F, is left out, so its count can be short.", "Energies are from the valence-band top, and states are counted down to −12 eV. A shell may have gaps between its marks, so its centre is a mean and needn't be a level. Weight in a distant band can pull a mark far out, and the centre too.", "The U lowers the filled states of the shell that it acts on and raises the empty ones, so these figures depend on its size.", "The shares of the highest filled and the lowest empty state are means over any states that are degenerate with them. Those within 0.3 eV can differ, since a flatter band nearby can outweigh that state.", "The rest of the states lies in shells that aren't named, such as most elements' outer s, or in no orbital, as between the atoms. Most metals' empty p shells aren't projected on, so their neighbours' counts and shares take in part of that weight.", "The remaining notes are on the crystal's structure and ground state.", "r²SCAN+U+rVV10 can choose the wrong magnetic order, or give one to a crystal that really has none.", "A U can give moments to a compound with one d electron that really has none, as it does the metal SrVO₃, and VO₂, whose ions really pair."], "caution": "The crystal's structure or ground state is in some doubt; see the notes after the results.", "structure": {"cell": {"a": 5.839, "b": 8.698, "c": 6.43, "beta": 88.72}, "sites": [["Mo", "4i", 0.1187, 0, 0.2627], ["O", "2a", 0, 0, 0], ["F", "4i", 0.191, 0, 0.5762], ["F", "4i", 0.4207, 0, 0.1902], ["F", "8j", 0.0885, 0.2108, 0.2928]], "relaxed_in": "r²SCAN+U+rVV10 (U = 2.7 eV on Mo)", "starting_structure": "a calculated one from the Alexandria database"}, "values": {"filled_shells": {"Mo 4d": {"electrons_per_atom": 3.3, "centre_eV": -5.42, "lower_mark_eV": -7.4, "upper_mark_eV": -0.3}, "O 2p": {"electrons_per_atom": 4.6, "centre_eV": -5.09, "lower_mark_eV": -7.6, "upper_mark_eV": -3.2}, "F 2p": {"electrons_per_atom": 5.4, "centre_eV": -4.66, "lower_mark_eV": -6.6, "upper_mark_eV": -3.4}}, "shares_within_0.3_eV_of_the_valence_band_top_percent": {"Mo 4d": 61, "F 2p": 37, "the rest": 2}, "shares_within_0.3_eV_of_the_conduction_band_bottom_percent": {"Mo 4d": 53, "O 2p": 28, "F 2p": 15, "the rest": 5}, "shares_of_the_highest_filled_state_percent": {"Mo 4d": 61, "F 2p": 37, "the rest": 1}, "shares_of_the_lowest_empty_state_percent": {"Mo 4d": 54, "O 2p": 33, "F 2p": 9, "the rest": 4}, "other_spins_edge_below_the_valence_band_top_eV": 3.06, "other_spins_edge_above_the_conduction_band_bottom_eV": 0.93, "top_and_bottom_have_opposite_spins": false}, "ground_state": {"method": "r²SCAN+U+rVV10", "program": "our DFT code", "energy_above_hull_meV_per_atom": 76, "magnetic_order": "ferromagnetic", "kind_of_order_is_decided_in_this_method": false}, "notes_on_the_results": {"notes": ["The remaining notes are on the crystal's structure and ground state.", "The magnetic order is undecided, since the lowest states are too close to rank with confidence.", "The gap in r²SCAN+U+rVV10 may be too narrow, but a U on Mo or W can also open a gap in a crystal that is really a metal.", "A U works against bonds between atoms of Mo or W, and favours moments in their place: in our tests with r²SCAN, it removed the pairs of MoO₂'s measured structure, and took the real La₂Mo₂O₇ from 9 to 67 meV per atom above the hull. Here such atoms have moments and lie near enough to bond, so those moments, the structure and any gap may be false, and the crystal may seem more stable than it is."]}, "run_times": {"this_property": ["Our DFT code, r²SCAN+U+rVV10 single point with density of states (11 atoms, 100 k-points, 1,296-point k-mesh for the density of states, spin-polarised): 27 s on 16 vCPUs (AMD EPYC)."]}}